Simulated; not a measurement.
{"formula": "CaYPd5As2", "space_group": "P4/mmm", "property": "optical response and colour of a metal", "method": {"name": "r²SCAN", "program": "dft", "known_error": "In our tests on 21 metals, its reflectance near 633 nm missed the measured one by 4 percentage points in the median, but by 19 to 28 in copper, TiN and AuAl₂, and in an earlier test by 38 in VN."}, "notes": ["The spectrum is that of independent particles, without local fields or spin–orbit coupling. The free electrons' damping isn't calculated, but taken as 0.1 eV. The transitions between bands are smeared by 0.1 eV, and their lifetimes, which would smooth peaks and dips, are left out.", "A reflectance is a flat surface's at normal incidence, and the colour is that of its mirror reflection in daylight. They and ε are means over polarisations. The film is free-standing and has that mean ε, and the sunlight is AM1.5G. The sphere is far smaller than the wavelength, and a value for a range is a mean over photon energy.", "The lowest plasmon is taken as the first energy at which ε₁ rises through zero with an ε₂ under 2, or under 5 if that zero is sharp. The strongest peak of energy loss can lie far higher. Over 8 eV ε₁ often grazes zero, so the plasmon can be many eV wide, and another zero could have counted. Its energy hasn't been tested against measurement."], "values": {"unscreened_plasma_energy_of_free_electrons_eV": 3.36, "least_unscreened_plasma_energy_over_polarisations_eV": 2.83, "polarisation_of_plasmon_and_onset": "across c", "lowest_plasmon_eV": 11.61, "interband_onset_eV": null, "reflectance_percent": {"450 nm": 48, "550 nm": 57, "633 nm": 60, "650 nm": 61}, "permittivity_at_633_nm": {"ε1": -5.3, "ε2": 18}, "interband_ε2": {"0.5 eV": 64, "0.75 eV": 38, "1 eV": 37, "1.25 eV": 35, "1.5 eV": 29, "2 eV": 17, "3 eV": 10, "5 eV": 5.7}, "plasmonic_quality_−ε1/ε2_at_633_nm": 0.3, "colour_CIELAB": {"L*": 80, "a*": -1, "b*": 8, "C*": 8}, "sunlight_absorbed_by_an_opaque_piece_percent": 41, "daylight_through_a_10_nm_film_percent": 28, "width_of_hyperbolic_range_eV": 0.0, "absorption_of_a_small_sphere_in_water_um2_per_um3": {"400 to 700 nm": 20, "700 to 1350 nm": 4.5}, "mean_interband_ε2_from_800_to_2500_nm": 38}, "structure": {"cell": {"a": 4.265, "c": 8.84}, "sites": [["Ca", "1a", 0, 0, 0], ["Y", "1b", 0, 0, 0.5], ["Pd", "1c", 0.5, 0.5, 0], ["Pd", "4i", 0, 0.5, 0.2279], ["As", "2h", 0.5, 0.5, 0.3614]], "relaxed_in": "r²SCAN", "starting_structure": "a calculated one from the Alexandria database"}, "ground_state": {"method": "r²SCAN", "program": "dft", "energy_above_hull_meV_per_atom": 106, "magnetic_order": "none"}, "notes_on_the_results": {"notes": ["The free electrons' plasma energy is 3.36 eV (3.6 across c and 2.8 along c). The plasmon is given for light polarised across c, where the crystal conducts best. That polarisation's ε₁ first rises through zero at 0.81 eV, but with an ε₂ of 27 that is too damped to count as a plasmon. The lowest zero that is sharp, or has little loss, is the plasmon at 11.61 eV.", "Up to 8 eV, the mean ε₂ of the transitions between bands has a local peak of 69 at 0.4 eV. For light polarised across c, the ε₂ of the transitions between bands is already over 1 at 0.3 eV, the lowest energy that is looked at, so no onset is given. A clear window, in which it stays under 1 just above the plasmon, is looked for only where the plasmon lies under 5 eV.", "At 633 nm, by axis, ε is −2.2 + 19i across c and −12 + 14i along c. Depending on the polarisation, it reflects 55% across c and 68% along c, a contrast of 13 points.", "The absorption of a small sphere of it in water has no strong, clear peak between 0.5 and 5 eV, but rises to 57 μm² per μm³ by 5 eV. The sphere's plasmon needs ε₁ near −3.5 and a small ε₂.", "From 6.34 eV to 7.42 eV, ε₁ is negative for one polarisation and positive for another, and that is the widest of several such stretches. But to count as hyperbolic it has to be larger in size than ε₂ in both, and no such range is 0.05 eV wide. Within that stretch it comes nearest at 7.02 eV, where ε is 0.58 + 5.4i across c and −0.57 + 5.3i along c."]}, "run_times": {"this_property": ["r²SCAN single point with independent-particle optics (9 atoms, 384 k-points, 192-point k-mesh for the optics, 155 bands, k·p interpolation between the k-points): 67 s on 4 vCPUs (Intel Xeon)."]}}